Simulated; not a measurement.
{"formula": "Cs3NaGe4", "space_group": "Cmcm", "property": "refractive index and optical absorption", "method": {"name": "r²SCAN by independent particles, moved to HSE06's gap, without excitons, local fields, phonons or spin–orbit coupling", "program": "dft", "known_error": "In our tests on 54 crystals with direct gaps over 1.2 eV, it missed the refractive index measured below the gap by 3% on average, while Abbe numbers were about a quarter too high, and absorption near the edge was often only half the measured."}, "notes": ["The onsets share the error of HSE06's gap. In our tests on 150 semiconductors to which it gave 1 to 4 eV, HSE06 missed the measured gap by 0.3 eV on average, and was up to about 1 eV too narrow in ionic ones.", "Coordinates of k are in the reciprocal axes of the conventional cell.", "The remaining notes are on the crystal's structure and ground state.", "The gap in r²SCAN is typically 20 to 30% too narrow, by our tests."], "caution": "Some of these results are doubtful; see the notes after them.", "structure": {"cell": {"a": 6.945, "b": 16.173, "c": 10.295}, "sites": [["Cs", "4c", 0, 0.2381, 0.25], ["Cs", "8f", 0, 0.3871, 0.554], ["Na", "4a", 0, 0, 0], ["Ge", "8f", 0, 0.166, 0.6274], ["Ge", "8g", 0.191, 0.9461, 0.25]], "relaxed_in": "r²SCAN", "starting_structure": "a guess, made by putting other elements into another crystal's structure, and relaxing or resizing it with learned potentials"}, "values": {"refractive_index_at_long_wavelengths": 2.79, "electronic_permittivity": 7.76, "refractive_index_at_589_nm": 3.83, "refractive_index_at_589_nm_by_polarisation": {"along a": 4.28, "along b": 3.53, "along c": 3.63}, "birefringence_at_long_wavelengths": 0.097, "birefringence_at_589_nm": 0.754, "abbe_number": null, "onset_of_direct_absorption_at_1_per_μm_eV": 1.88, "onset_above_band_gap_eV": 0.29, "onset_of_direct_absorption_at_10_per_μm_eV": 2.19, "direct_absorption_at_589_nm_per_μm": 3.0, "efficiency_of_an_ideal_solar_cell_0.5_μm_thick_by_direct_absorption_percent": 20.7}, "ground_state": {"method": "r²SCAN", "program": "dft", "energy_above_hull_meV_per_atom": 0, "magnetic_order": "none"}, "notes_on_the_results": {"notes": ["Every transition is moved up by 0.26 eV, which makes the least direct gap 1.77 eV, as in HSE06. The band gap in HSE06 is 1.59 eV, and without phonons nothing is absorbed between the two.", "The transition across r²SCAN's least direct gap, at the zone-boundary point k = (0, 1, 0), is weak: its Kane energy 2|p|²/m is 0.86 eV, as a mean over polarisations (0.00 along a, 2.6 along b and 0.00 along c). The first transition at that point whose mean Kane energy is 1 eV or more lies 1.04 eV higher.", "Some polarisation reaches 1 per μm at 1.79 eV, and at 2.11 eV all of them do, a spread of 0.32 eV. By axis, it is first reached at 2.08 eV along a, 1.79 eV along b and 2.11 eV along c.", "Up to 9 eV, the mean ε₂, smoothed by 0.1 eV, has a peak of 13 at 3.3 eV.", "Light of 589 nm lies above the direct gap, so the index there is the real part of a complex one, which we haven't tested and which can change fast with the wavelength. The mean index rises by 0.3472 from 656 to 486 nm, for an Abbe number of 8.2, which doesn't count, since the crystal absorbs at or near those wavelengths.", "Sunlight (AM1.5G) offers 25.9 mA/cm² above the band gap of 1.59 eV, of which a film 500 nm thick on a mirror, with no reflection at its front, absorbs 17.6 by direct transitions. With only the radiative loss of a perfect absorber with that gap, a film's efficiency would be 20.7%."]}, "run_times": {"this_property": ["HSE06 single point with band energies (16 atoms, 36 k-points, bands at 6 k-points): 46 s on 32 vCPUs (Intel Xeon).", "r²SCAN single point with independent-particle optics (16 atoms, 45 k-points, 190 bands, k·p interpolation between the k-points): 2.8 min on 4 vCPUs (Intel Xeon).", "r²SCAN single point with independent-particle optics (16 atoms, 45 k-points, 1 k-point for the optics, 33 empty bands): 53 s on 4 vCPUs (Intel Xeon).", "Together these used 39 vCPU-minutes."]}}